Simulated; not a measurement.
{"formula": "Sc4PdZnAl2", "space_group": "R-3m", "property": "Bader charges", "method": {"name": "r²SCAN, with Bader's analysis of the density", "program": "our DFT code", "known_error": "In our tests on over 100 crystals, our DFT code's and VASP's mean charges of an element differed by 0.01 e in the median, and by about 0.3 e at most, in perchlorates, where our DFT code's match a calculation with all the electrons."}, "notes": ["Sites are numbered by element in the order of the structure's list, and are given only where an element's atoms differ by 0.05 e or more.", "A Bader charge is not an oxidation state: in a salt it's usually smaller, and in an alloy it also counts how the atoms share the space.", "Our own script averages the atoms' charges, and gives any maximum of the density on a bond between two like atoms of a non-metal or metalloid to those atoms.", "Electrons between the atoms, as in an electride, count as an atom's unless the density has a maximum there."], "values": {"mean_charges_e": {"Sc": 1.44, "Pd": -1.87, "Zn": -1.19, "Al": -1.35}, "charges_of_unlike_sites_e": {"Sc1": 1.4, "Sc2": 1.48}, "mean_basin_volumes_Å3": {"Sc": 12.1, "Pd": 27.5, "Zn": 23.2, "Al": 26.1}}, "structure": {"cell": {"a": 4.75, "c": 23.229}, "sites": [["Sc", "6c", 0, 0, 0.1242], ["Sc", "6c", 0, 0, 0.3744], ["Pd", "3a", 0, 0, 0], ["Zn", "3b", 0, 0, 0.5], ["Al", "6c", 0, 0, 0.2491]], "relaxed_in": "r²SCAN", "starting_structure": "a calculated one from the Alexandria database"}, "ground_state": {"method": "r²SCAN", "program": "our DFT code", "energy_above_hull_meV_per_atom": 35, "magnetic_order": "none"}, "run_times": {"this_property": ["Our DFT code, r²SCAN single point with Bader charges (8 atoms, 784 k-points): 19 s on 4 vCPUs (AMD EPYC)."]}}